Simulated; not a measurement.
{"formula": "C2H6CsF2Ga", "space_group": "C2/c", "property": "band gap under pressure", "method": {"name": "r²SCAN+rVV10, from cells of slightly less and more volume with the shape and atoms relaxed, at 0 K", "program": "dft", "known_error": "In our tests of r²SCAN on nine mostly stiff crystals without moments, the gap's dE/d ln V was on average 1.0 eV from the measured one and its dE/dP 7 meV per GPa, though a soft crystal's error per GPa can be many times that."}, "notes": ["Its molecules, chains or layers are only weakly bound to one another, so the modulus, and any slope per GPa, is rough.", "The remaining notes are on the crystal's structure and ground state.", "The gap in r²SCAN+rVV10 is typically 20 to 30% too narrow, by our tests."], "values": {"gap_slope_with_pressure_meV_per_GPa": 241, "gap_slope_with_log_volume_eV": -2.5, "least_direct_gap_slope_with_log_volume_eV": -2.5, "hydrostatic_bulk_modulus_GPa": 10.4}, "structure": {"cell": {"a": 19.086, "b": 8.856, "c": 7.966, "beta": 112.22}, "sites": [["Cs", "8f", 0.1618, 0.146, 0.2589], ["Ga", "8f", 0.1211, 0.2839, 0.7271], ["C", "8f", 0.0273, 0.2918, 0.5111], ["C", "8f", 0.1786, 0.4395, 0.9008], ["H", "8f", 0.0207, 0.3071, 0.9476], ["H", "8f", 0.0203, 0.1829, 0.4417], ["H", "8f", 0.0261, 0.3815, 0.4161], ["H", "8f", 0.1424, 0.5059, 0.9515], ["H", "8f", 0.2072, 0.4829, 0.3411], ["H", "8f", 0.2221, 0.3848, 1.0168], ["F", "8f", 0.1091, 0.1266, 0.868], ["F", "8f", 0.1925, 0.1861, 0.6553]], "relaxed_in": "r²SCAN+rVV10", "starting_structure": "a calculated one from the Materials Project"}, "ground_state": {"method": "r²SCAN+rVV10", "program": "dft", "energy_above_hull_meV_per_atom": 54, "band_gap_eV": 5.14, "magnetic_order": "none"}, "notes_on_the_results": {"notes": ["With 2% less and more volume (steps of 0.02 in ln V), and the shape and atoms relaxed, the pressure changes by +0.22 and −0.20 GPa, which is a bulk modulus of 10.4 GPa. Each 1% of volume changes a by 0.44%, b by 0.41% and c by 0.28%, and the angles too.", "The r²SCAN+rVV10 gap changes by +50 meV when squeezed and by −50 meV when stretched, so dE/d ln V is −2.50 eV and dE/dP is 240.7 meV per GPa.", "The gap stays direct, so the least direct gap has nearly the same slope."]}, "run_times": {"this_property": ["r²SCAN+rVV10 relaxation in a fixed cell, 9 runs (48 atoms, 60 k-points): from 20 s (1 step) to 47 s (6 steps) on 16 vCPUs (AMD EPYC), summing to 5.7 min.", "r²SCAN+rVV10 single point with band energies, 3 runs (48 atoms, 16 k-points, bands at 26 k-points): 11 to 16 s each on 16 vCPUs (AMD EPYC), summing to 39 s.", "Together these used 1.7 vCPU-hours."]}}